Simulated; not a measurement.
{"formula": "In2Ge2O7", "space_group": "C2/m", "property": "effective masses", "method": {"name": "r²SCAN without spin–orbit coupling or phonons, as the bare bands' conductivity masses, averaged over each edge's carriers at 300 K", "program": "The DFT code and BoltzTraP2 26.3.1"}, "notes": ["A carrier's mass is the harmonic mean over directions.", "The distance to the next band is the least at one k-point, among the states within 0.1 eV of the edge.", "The remaining notes are on the crystal's structure and ground state.", "The gap in r²SCAN is typically 20 to 30% too narrow, by our tests."], "caution": "Some of these results are doubtful; see the notes after them.", "values": {"electron_mass_mₑ": 0.27, "electron_masses_by_direction_mₑ": {"at 3° from the normal to the bc plane": 0.26, "along b": 0.28, "at 3° from c": 0.29}, "electron_density_of_states_mass_mₑ": 0.27, "effective_density_of_conduction_states_at_300_K_per_cm3": 3.5e+18, "conduction_bottom_at": "Γ", "distance_to_the_next_conduction_band_eV": 4.44, "hole_mass_mₑ": 3.2, "hole_masses_by_direction_mₑ": {"at 9° from a": 1.5, "at 9° from the normal to the ab plane": 7.3, "along b": 7.3}, "hole_density_of_states_mass_mₑ": 5.1, "effective_density_of_valence_states_at_300_K_per_cm3": 2.9e+20, "valence_top_at": "Γ", "distance_to_the_next_valence_band_eV": 0.02}, "structure": {"cell": {"a": 6.7, "b": 8.825, "c": 4.944, "beta": 102.47}, "sites": [["In", "4g", 0, 0.3072, 0], ["Ge", "4i", 0.2338, 0, 0.407], ["O", "2c", 0, 0, 0.5], ["O", "4i", 0.4087, 0, 0.7269], ["O", "8j", 0.2399, 0.1654, 0.2116]], "relaxed_in": "r²SCAN", "starting_structure": "a measured one from the Crystallography Open Database"}, "ground_state": {"method": "r²SCAN", "program": "dft", "energy_above_hull_meV_per_atom": 0, "magnetic_order": "none"}, "notes_on_the_results": {"on_the_method": {"known_error": "We have no test on bands as narrow as its holes', whose masses depend strongly on the functional, and whose real carriers often hop as small polarons, while in our tests the electrons' masses of 12 semiconductors were 8% off HSE06's."}}, "run_times": {"this_property": ["r²SCAN single point with band energies (11 atoms, 75 k-points, bands at 114 k-points): 8 s on 4 vCPUs (AMD EPYC).", "r²SCAN single point with band energies, 4 runs (11 atoms, 75 k-points): from 11 s (bands at 261 k-points) to 13 s (bands at 320 k-points) on 16 vCPUs, summing to 48 s.", "BoltzTraP2, band interpolation and Boltzmann transport (11 atoms, 5 bands, 635 irreducible k-points): 10 s on 4 vCPUs (AMD EPYC).", "Together these used 14 vCPU-minutes."]}}